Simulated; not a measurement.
{"formula": "Fe4Ni5Rh2", "space_group": "P-1", "property": "electric field gradients and quadrupole couplings", "method": {"name": "r²SCAN", "program": "our DFT code", "known_error": "In our tests on 74 crystals, none a known magnet or with a U, 83 quadrupole couplings lay typically 10% from the measured ones, but small ones can be far off, and in four salts with nearly degenerate d orbitals Fe's Mössbauer splittings were mostly 1.6 to 3 times too large."}, "notes": ["The gradients are for atoms at rest. Vzz is the tensor's principal value of largest size. A coupling is the size of eQVzz/h, for the isotope's tabulated quadrupole moment Q (Stone, IAEA, INDC(NDS)-0833, 2021). A site's number counts its element's sites in the structure's order.", "The gradients are those of the magnetic state, whose order, uneven filling of the orbitals or slight distortion can give a site a gradient or an asymmetry that the structure's symmetry forbids. Where it makes a site's atoms differ, the largest is given. An NQR line leaves out the hyperfine field of that order, which would split it.", "The remaining notes are on the crystal's structure and ground state.", "r²SCAN puts the magnetic metals Cr, Fe and Co too low in energy beside many of their compounds, so one that has been made can seem unstable, most of all where that element is among its competing phases.", "r²SCAN can give a metal moments that are too large, or that the real one lacks, and can choose the wrong order."], "caution": "Some of these results are doubtful; see the notes after them.", "values": {"sites": {"Fe1": {"Vzz_1e21_V_per_m2": -2.33, "asymmetry": 0.95}, "Fe2": {"Vzz_1e21_V_per_m2": 1.18, "asymmetry": 0.98}, "Ni1": {"Vzz_1e21_V_per_m2": -1.69, "asymmetry": 0.59, "Vzz_axis": "at 85° to its shortest bond (to Fe)", "isotope": "61Ni", "quadrupole_coupling_size_MHz": 6.63, "highest_NQR_line_MHz": 3.5}, "Ni2": {"Vzz_1e21_V_per_m2": 2.09, "asymmetry": 0.89, "Vzz_axis": "along its bonds to Ni and Rh", "isotope": "61Ni", "quadrupole_coupling_size_MHz": 8.21, "highest_NQR_line_MHz": 4.62}, "Ni3": {"Vzz_1e21_V_per_m2": 2.92, "asymmetry": 0.27, "Vzz_axis": "at 43° to its shortest bond (to Fe)", "isotope": "61Ni", "quadrupole_coupling_size_MHz": 11.5, "highest_NQR_line_MHz": 5.8}, "Rh": {"Vzz_1e21_V_per_m2": 1.75, "asymmetry": 0.27}}}, "structure": {"cell": {"a": 4.397, "b": 4.434, "c": 6.781, "alpha": 84.44, "beta": 89.84, "gamma": 80.76}, "sites": [["Fe", "2i", 0.1871, 0.9079, 0.3726], ["Fe", "2i", 0.4475, 0.271, 0.9031], ["Ni", "1a", 0, 0, 0], ["Ni", "2i", 0.28, 0.3605, 0.5465], ["Ni", "2i", 0.3608, 0.8256, 0.7267], ["Rh", "2i", 0.0973, 0.4507, 0.187]], "relaxed_in": "r²SCAN", "starting_structure": "a calculated one from the Alexandria database"}, "ground_state": {"method": "r²SCAN", "program": "our DFT code", "energy_above_hull_meV_per_atom": 94, "magnetic_order": "ferromagnetic"}, "notes_on_the_results": {"notes": ["By Löwdin's projections, Ni1's d orbitals hold 8.77 electrons, and dxy + dx²−y² − (dxz + dyz)/2 − dz² is −0.03, with z along the axis of Vzz; Ni2's d orbitals hold 8.81 electrons, and dxy + dx²−y² − (dxz + dyz)/2 − dz² is +0.08, with z along the axis of Vzz; Ni3's d orbitals hold 8.80 electrons, and dxy + dx²−y² − (dxz + dyz)/2 − dz² is +0.06, with z along the axis of Vzz. These counts move charge from anions to cations, so they compare only between sites with like neighbours, and to about 0.03 electron. A positive imbalance makes Vzz more positive, but uneven p orbitals, which aren't counted, often outweigh it.", "The gradient at Ni1, Ni2 and Ni3 is less sure than the known error says. In our repeats of gradients over 0.3 × 10²¹ V/m² that passed our other checks, our DFT code's and VASP's sizes differed by over a quarter at 17 of 48 sites of Ni and 12 of 44 of Ir, against 4% of all others.", "At Fe1, Fe2 and Rh, a coarser mesh of k-points may change the gradient by up to a quarter, or by 0.04 × 10²¹ V/m² where it is small.", "Where the asymmetry is near 1, Vzz's sign and axis say little.", "The remaining notes are on the crystal's structure and ground state.", "The ground state leaves out spin–orbit coupling, which is strong on Rh, and can change or remove the moments, and with them the order and any gap."]}, "run_times": {"this_property": ["Our DFT code, r²SCAN single point with electric field gradients, 2 runs (11 atoms, spin-polarised): 95 s (720 k-points) and 8.9 min (1,440 k-points) on 16 vCPUs.", "Our DFT code, r²SCAN single point (11 atoms, 720 k-points, spin-polarised): 2.3 min on 16 vCPUs (AMD EPYC).", "Together these used 3.4 vCPU-hours."]}}